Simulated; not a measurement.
{"formula": "TiFeAl2", "space_group": "P4/mmm", "property": "magnetocrystalline anisotropy and orbital moments", "method": {"name": "r²SCAN with spin–orbit coupling, in the projected form, by second variation, summed by tetrahedra", "program": "dft", "known_error": "On 20 ferromagnetic metals in our tests, given their measured structures and orders, it had the measured easy direction for 16 and the anisotropy constant within a factor of two for 10, but another order can reverse its sign. r²SCAN has no unique form for spins that can tilt. On 60 random magnets with small cells, in the DFT code but with smearing, older PAW data and coarser k-meshes, the spin–orbit part in its multicollinear form, which we trust less, differed from the projected form's by a median of 21%, and had the other sign for 6. In the projected form, second variation came within 10% of self-consistent runs for 56 of the 58 of those that had both."}, "notes": ["The anisotropy is for 0 K, and includes the dipolar energy. We haven't tested the orbital moments against measurements.", "The remaining notes are on the crystal's structure and ground state.", "r²SCAN puts the magnetic metals Cr, Fe and Co too low in energy beside many of their compounds, so one that has been made can seem unstable, most of all where that element is among its competing phases.", "r²SCAN can give a metal moments that are too large, or that the real one lacks, and can choose the wrong order."], "structure": {"cell": {"a": 2.746, "c": 7.655}, "sites": [["Ti", "1a", 0, 0, 0], ["Fe", "1b", 0, 0, 0.5], ["Al", "2h", 0.5, 0.5, 0.2695]], "relaxed_in": "r²SCAN", "starting_structure": "a calculated one from the Alexandria database"}, "values": {"anisotropy_constant_MJ_per_m3": -0.38, "anisotropy_energy_meV_per_magnetic_atom": -0.14, "easy_plane_at_right_angles_to": "c", "direction_is_clear_of_the_k_point_error": true, "orbital_moments_μB": {"spins along c": {"Fe": 0.063, "Al": -0.001}, "spins along a": {"Fe": 0.066, "Al": -0.002}}}, "ground_state": {"method": "r²SCAN", "program": "dft", "energy_above_hull_meV_per_atom": 68, "magnetic_order": "antiferromagnetic"}, "notes_on_the_results": {"notes": ["In the calculated order, spins are parallel out to 6.14 Å, and opposed in all of the Fe–Fe pairs at 7.65 Å and in none at 7.77 Å. The real crystal's pattern can be another.", "Spin–orbit coupling is added to the collinear state by second variation. In r²SCAN the spin moments within atomic spheres are Fe ±2.60, Al ±0.04 μB.", "The spins lie in the plane at right angles to c. Along c they cost 0.138 meV per magnetic atom more, so K = −0.383 MJ/m³, to within about 0.012 from the k-points and how they are summed.", "In meV per magnetic atom, the energy along a less that along c is made of −0.040 from spin–orbit coupling in second variation with smearing, +0.009 from removing the smearing and −0.107 from the dipolar fields between the atoms (without a sample's shape). Half the change in each element's spin–orbit energy is Ti −0.004, Fe −0.028, Al −0.008. That splits what two elements cause together equally between them, and would add up to the first part if second order were exact.", "Orbital moments are means over a site's atoms, projected on orthogonalised (Löwdin) atomic orbitals, in second variation, and positive where parallel to the atom's spin.", "The dipolar part is summed over the spin density of the run without spin–orbit coupling. It leaves out each atom's field on itself, taking an atom to be all the points that lie nearest to it. With touching spheres as the atoms, it would be −0.106 meV per magnetic atom, in place of −0.107.", "In its projected form, r²SCAN sees the spin density only along the direction that is being tested, so a tilt of the spins away from that direction has no exchange field.", "The finest k-mesh has 1,600 points. The directions' energies are summed on it by tetrahedra, which have no smearing but converge more slowly with the k-mesh. The density, the spin and orbital moments and the elements' shares have a Gaussian smearing of 0.1 eV. The PAW data and the cutoff, of 561 eV, are the defaults of the DFT code."]}, "run_times": {"this_property": ["r²SCAN single point (16 atoms, 200 k-points, spin-polarised): 63 s on 4 vCPUs (Intel Xeon).", "NumPy and SciPy, dipolar sum over the spin density: 14 s on 4 vCPUs (Intel Xeon).", "r²SCAN single point with force-theorem magnetic anisotropy, continued from the converged state (16 atoms, 200 k-points, 1,600-point k-mesh for the non-self-consistent bands, spin-polarised): 11 min on 4 vCPUs (Intel Xeon).", "Together these used 49 vCPU-minutes."]}}